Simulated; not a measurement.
{"material": "amorphous SiO₂/largely crystalline HfO₂ with an oxide layer of Nd, at 3.6×10¹⁴ cations/cm²", "family": "thinner and thicker dipole layers between amorphous silica and largely crystalline hafnia", "design": {"dopant": "Nd", "codopant": null, "share": 50, "cations": 4}, "added_cations_1e14_per_cm2": {"Nd": 3.63}, "method": "Learned potentials made this structure. NEP89 quenched the two films, and PET-MAD relaxed them, and then, with every mass set to 25 u, melted the middle of the stack at 5000 K, held it at 3200 K for 4.5 ps, cooled it to 1400 K in 9 ps and then to 100 K, and relaxed it. r²SCAN in our DFT code at 500 eV (PAW, Γ point, dipole correction) then relaxed it for up to 12 steps, towards 0.12 eV/Å. Atoms tagged 0 stayed where the potentials put them, and those tagged 2 moved as one body. The undoped stacks' and crystalline oxides' values were calculated beforehand in our DFT code, with the same PAW files. A threshold shift is the vacuum step of a blank, which is the same stack with a layer of HfO₂, less this stack's. The learned potential is poor for open 4f shells, so it melted La in place of Nd, and only the DFT relaxation tells the two apart. There Nd is trivalent, with its 4f electrons held in the core, so their levels are left out of the gap. The blank's layer has as many cations as this one. What HSE06 adds to the blank is taken from a blank with eight. No cell was tested for whether bonds still join the silica to the hafnia.", "check_against_measurements": "At this dose the method failed its check. With La, Al and Y, mean shifts from the blank were 0.165 V off, where predicting no shift gives 0.166, though the three came out in the measured order. From the stack with no layer, which wasn't the check's zero, they were 0.05 V off. The measured values were interpolated or scaled from other doses, and the other elements and quantities are unchecked at this one. No measured shift was compared for Nd.", "limits": "There is no silicon channel, gate metal or fixed charge, and the layer was put at the interface by hand. The potentials have no explicit long-range electrostatics. PET-MAD's energies favour large dipoles more than r²SCAN's do, so it probably exaggerates differences between layers. The slab's free faces can set its gap. The melt's height is fixed by an assumed volume for each oxide, which the added thickness mostly repeats.", "note": "This is one small glass. Its step scatters from glass to glass by 0.6 to 1.2 V, depending on the layer, so only the mean of many is a prediction. A state's shares are as our DFT code divides it among the atoms, and another division would give other shares.", "caution": "Some of these results are doubtful; see the notes after them.", "zero_of_the_shifts": "The blank only adds HfO₂ to HfO₂, which should shift nothing, yet its vacuum step lies 0.21 ± 0.05 V from that of the stack with no layer, for an unknown cause. So the zero of these shifts is unsure by about that much, and those from the blank were mostly more negative than the measured ones.", "threshold_shift_of_all_cells_V": {"mean": -0.3, "standard_error": 0.073, "cells": 127, "mean_from_the_stack_with_no_layer": -0.086}, "r2SCAN": {"vacuum_step_hafnia_less_silica_eV": -1.36, "slab_gap_eV": 4.384, "highest_filled_state_shares": {"O": 0.95, "Si": 0.0, "Hf": 0.04, "Nd": 0.0}, "lowest_empty_state_shares": {"O": 0.4, "Si": 0.0, "Hf": 0.58, "Nd": 0.02}, "threshold_shift_V": -0.301, "largest_force_left_eV_per_angstrom": 0.078, "dopants": {"Nd": {"effective_coordination_number": 6.15, "oxygen_bond_angstrom": 2.417, "share_of_its_oxygens_on_Si": 0.46, "share_of_its_oxygens_on_Hf": 0.71}}, "Si_O_Si_bridges": 40, "oxygens_on_one_Si": 16, "O_O_bonds": 0}, "structure_from_the_learned_potentials": {"cell_angstrom": [10.5, 10.5, 28.0], "elements": "O Si O O O O Si O O O Si O O O Si O O Si O Si O Si O O O Si O Si Si O Si Si O O O O Si O O O O O Si O O O O O Si Si Si Si O O O O O O O O Si O O Si Si Si O O Si O Si O O Hf O Hf Hf Hf Hf O Hf O Hf Hf O O Hf O Hf O Hf O Hf O O Hf O O O Hf O Hf O O O O O O O O O O Hf O O O O O O O O O O O Hf Hf Hf O Hf O O Hf O O O O Hf O Hf O Hf O O O Nd O Nd O O O Nd O O Nd", "tags": "0101000010011010010001010111010000100011110111101101010110111110100100111122112212211212121122221111122122211221212221111222122111121211122221211111111111", "positions_angstrom": [[2.121, 7.28, 5.21], [6.782, 9.267, 9.686], [10.264, 1.556, 7.945], [4.798, 3.537, 16.829], [2.691, 8.242, 7.699], [8.355, 8.876, 6.765], [4.831, 10.38, 6.094], [0.05, 10.174, 5.984], [7.866, 0.084, 12.198], [6.27, 8.581, 8.332], [0.687, 0.964, 6.721], [2.115, 6.744, 12.564], [1.359, 2.404, 9.907], [10.127, 7.461, 5.581], [2.656, 9.526, 15.352], [0.096, 8.623, 7.997], [5.405, 4.219, 6.36], [5.115, 5.34, 10.19], [1.073, 3.748, 7.55], [0.381, 2.865, 8.704], [3.674, 9.359, 5.515], [0.542, 1.967, 11.236], [3.021, 3.514, 5.687], [7.61, 0.171, 9.52], [0.8, 4.905, 5.226], [2.262, 6.627, 14.242], [6.563, 7.838, 13.298], [8.724, 9.792, 13.342], [0.868, 6.426, 5.794], [7.851, 8.278, 10.356], [1.425, 3.586, 5.975], [3.498, 0.993, 8.316], [4.831, 1.484, 5.62], [4.603, 10.494, 7.686], [8.921, 5.499, 11.509], [6.742, 6.724, 6.603], [9.913, 8.779, 6.535], [4.023, 2.496, 7.918], [3.439, 0.669, 9.881], [5.341, 3.805, 10.697], [9.87, 0.923, 10.77], [8.568, 2.192, 14.727], [6.857, 8.356, 6.847], [3.547, 5.726, 10.516], [1.04, 5.917, 15.045], [9.754, 3.781, 9.485], [5.474, 9.562, 10.574], [1.055, 6.288, 7.412], [2.114, 6.242, 10.971], [7.086, 2.923, 14.584], [1.317, 7.613, 8.302], [8.226, 0.886, 10.831], [0.813, 2.128, 5.572], [7.54, 2.346, 10.931], [2.126, 0.716, 7.464], [3.431, 9.836, 12.137], [6.492, 3.261, 13.11], [6.137, 9.443, 5.851], [10.261, 3.22, 11.992], [1.561, 7.435, 9.942], [4.378, 0.118, 11.122], [5.153, 1.414, 11.743], [6.102, 6.25, 11.032], [5.452, 5.758, 6.973], [9.998, 4.497, 10.948], [3.242, 7.932, 6.182], [4.287, 6.706, 6.366], [7.846, 9.789, 14.72], [4.372, 2.923, 6.375], [5.309, 5.519, 8.58], [6.102, 2.722, 11.622], [3.667, 6.125, 14.843], [9.261, 8.371, 12.78], [7.967, 0.808, 16.395], [2.541, 3.347, 20.769], [4.291, 4.761, 21.255], [4.332, 5.496, 16.694], [9.685, 3.327, 18.613], [4.291, 10.008, 21.268], [6.045, 5.873, 20.974], [7.684, 5.573, 16.894], [9.54, 3.344, 20.773], [0.791, 4.759, 21.255], [2.592, 8.486, 18.668], [2.475, 4.711, 17.099], [2.541, 0.621, 20.972], [9.523, 8.684, 18.596], [4.29, 8.635, 22.74], [0.812, 0.709, 17.629], [7.787, 3.386, 22.727], [7.702, 7.083, 11.854], [6.038, 5.47, 17.948], [9.542, 2.093, 22.357], [2.54, 8.595, 20.785], [4.288, 3.389, 22.726], [0.792, 10.007, 21.268], [8.456, 7.215, 17.791], [6.461, 9.862, 16.772], [0.825, 2.052, 19.09], [0.795, 5.722, 17.088], [2.021, 8.242, 14.568], [7.793, 4.759, 21.258], [0.791, 6.193, 22.786], [9.628, 9.995, 17.068], [4.292, 0.95, 22.785], [6.038, 3.349, 20.771], [6.039, 8.596, 20.785], [0.731, 4.608, 19.0], [2.281, 1.924, 16.976], [0.792, 0.949, 22.786], [0.794, 3.388, 22.726], [7.181, 4.322, 15.413], [2.541, 7.34, 22.364], [4.308, 2.039, 18.896], [7.797, 6.193, 22.788], [9.541, 0.616, 20.977], [6.043, 0.622, 20.974], [7.055, 1.93, 17.814], [6.272, 1.684, 15.274], [7.872, 9.616, 19.192], [9.785, 1.967, 17.029], [9.542, 5.871, 20.97], [9.539, 8.593, 20.783], [4.291, 6.194, 22.784], [5.884, 3.435, 18.64], [7.79, 10.007, 21.27], [6.042, 2.097, 22.355], [4.137, 4.585, 19.203], [2.672, 3.207, 18.637], [7.905, 4.304, 18.992], [4.264, 9.459, 15.242], [2.542, 2.098, 22.354], [3.764, 7.158, 17.795], [2.54, 5.873, 20.97], [6.278, 7.02, 16.082], [0.799, 7.413, 18.095], [6.131, 8.655, 14.988], [7.792, 0.948, 22.79], [9.543, 7.339, 22.364], [0.791, 8.634, 22.74], [6.043, 7.342, 22.366], [4.201, 9.626, 19.055], [7.786, 8.633, 22.741], [2.28, 9.63, 16.955], [1.294, 9.494, 12.47], [10.055, 0.145, 13.707], [6.084, 8.205, 18.461], [1.955, 0.306, 14.719], [0.992, 5.118, 10.86], [9.598, 4.69, 16.959], [4.605, 1.046, 16.831], [1.485, 1.392, 12.357], [0.844, 9.785, 19.14], [0.41, 2.126, 14.403]]}, "structure_after_r2SCAN": {"cell_angstrom": [10.5, 10.5, 28.0], "elements": "O Si O O O O Si O O O Si O O O Si O O Si O Si O Si O O O Si O Si Si O Si Si O O O O Si O O O O O Si O O O O O Si Si Si Si O O O O O O O O Si O O Si Si Si O O Si O Si O O Hf O Hf Hf Hf Hf O Hf O Hf Hf O O Hf O Hf O Hf O Hf O O Hf O O O Hf O Hf O O O O O O O O O O Hf O O O O O O O O O O O Hf Hf Hf O Hf O O Hf O O O O Hf O Hf O Hf O O O Nd O Nd O O O Nd O O Nd", "tags": "0101000010011010010001010111010000100011110111101101010110111110100100111122112212211212121122221111122122211221212221111222122111121211122221211111111111", "positions_angstrom": [[2.121, 7.28, 5.21], [6.782, 9.238, 9.689], [10.264, 1.556, 7.945], [4.796, 3.39, 16.714], [2.691, 8.242, 7.699], [8.355, 8.876, 6.765], [4.831, 10.38, 6.094], [0.05, 10.174, 5.984], [7.839, 0.015, 12.128], [6.27, 8.581, 8.332], [0.687, 0.964, 6.721], [2.087, 6.73, 12.513], [1.372, 2.377, 9.887], [10.127, 7.461, 5.581], [2.654, 9.464, 15.254], [0.096, 8.623, 7.997], [5.405, 4.219, 6.36], [5.111, 5.278, 10.174], [1.073, 3.748, 7.55], [0.381, 2.865, 8.704], [3.674, 9.359, 5.515], [0.558, 1.889, 11.197], [3.021, 3.514, 5.687], [7.611, 0.129, 9.476], [0.8, 4.905, 5.226], [2.248, 6.561, 14.171], [6.606, 7.736, 13.243], [8.701, 9.713, 13.253], [0.868, 6.426, 5.794], [7.842, 8.22, 10.329], [1.425, 3.586, 5.975], [3.498, 0.993, 8.316], [4.831, 1.484, 5.62], [4.603, 10.494, 7.686], [9.006, 5.442, 11.584], [6.742, 6.724, 6.603], [9.913, 8.779, 6.535], [4.023, 2.496, 7.918], [3.429, 0.636, 9.869], [5.257, 3.718, 10.635], [9.838, 0.918, 10.722], [8.53, 2.143, 14.578], [6.857, 8.356, 6.847], [3.575, 5.748, 10.511], [1.027, 5.829, 14.942], [9.759, 3.759, 9.509], [5.475, 9.526, 10.575], [1.055, 6.288, 7.412], [2.124, 6.226, 10.935], [7.038, 2.842, 14.492], [1.317, 7.613, 8.302], [8.201, 0.858, 10.787], [0.813, 2.128, 5.572], [7.481, 2.298, 10.904], [2.126, 0.716, 7.464], [3.388, 9.715, 12.084], [6.4, 3.228, 13.051], [6.137, 9.443, 5.851], [10.338, 3.16, 12.003], [1.541, 7.419, 9.933], [4.333, 0.041, 11.113], [5.097, 1.341, 11.751], [6.173, 6.102, 11.011], [5.452, 5.758, 6.973], [10.058, 4.449, 10.973], [3.242, 7.932, 6.182], [4.287, 6.706, 6.366], [7.819, 9.689, 14.624], [4.372, 2.923, 6.375], [5.309, 5.519, 8.58], [6.028, 2.653, 11.575], [3.656, 6.055, 14.753], [9.29, 8.311, 12.695], [7.993, 0.701, 16.241], [2.551, 3.187, 20.609], [4.302, 4.601, 21.095], [4.347, 5.37, 16.593], [9.692, 3.182, 18.431], [4.301, 9.849, 21.109], [6.056, 5.713, 20.815], [7.691, 5.474, 16.803], [9.55, 3.184, 20.613], [0.801, 4.599, 21.095], [2.62, 8.358, 18.533], [2.48, 4.589, 16.969], [2.551, 0.461, 20.813], [9.532, 8.576, 18.45], [4.3, 8.475, 22.58], [0.846, 0.577, 17.452], [7.798, 3.226, 22.568], [7.737, 6.997, 11.806], [6.04, 5.364, 17.845], [9.552, 1.933, 22.197], [2.551, 8.435, 20.625], [4.298, 3.229, 22.566], [0.802, 9.847, 21.109], [8.448, 7.118, 17.675], [6.446, 9.759, 16.669], [0.818, 1.909, 18.912], [0.8, 5.598, 16.981], [2.001, 8.172, 14.507], [7.803, 4.599, 21.099], [0.801, 6.033, 22.626], [9.628, 9.886, 16.927], [4.302, 0.79, 22.626], [6.049, 3.189, 20.611], [6.049, 8.437, 20.626], [0.725, 4.462, 18.853], [2.363, 1.772, 16.852], [0.802, 0.789, 22.627], [0.804, 3.228, 22.566], [7.122, 4.23, 15.342], [2.552, 7.18, 22.204], [4.357, 1.908, 18.781], [7.807, 6.033, 22.629], [9.551, 0.456, 20.818], [6.054, 0.462, 20.815], [7.12, 1.832, 17.669], [6.261, 1.569, 15.163], [7.879, 9.493, 19.044], [9.864, 1.86, 16.778], [9.553, 5.711, 20.811], [9.55, 8.433, 20.624], [4.302, 6.034, 22.624], [5.91, 3.312, 18.498], [7.8, 9.847, 21.111], [6.052, 1.937, 22.196], [4.141, 4.454, 19.041], [2.704, 3.055, 18.478], [7.928, 4.191, 18.834], [4.254, 9.442, 15.107], [2.552, 1.938, 22.195], [3.796, 7.042, 17.668], [2.55, 5.714, 20.81], [6.273, 6.942, 16.002], [0.819, 7.295, 17.958], [6.103, 8.565, 14.901], [7.802, 0.788, 22.63], [9.553, 7.18, 22.204], [0.802, 8.475, 22.58], [6.053, 7.182, 22.206], [4.234, 9.492, 18.904], [7.797, 8.473, 22.582], [2.321, 9.52, 16.852], [1.244, 9.403, 12.507], [10.015, 0.068, 13.635], [6.102, 8.108, 18.305], [1.863, 0.209, 14.664], [1.05, 5.056, 10.824], [9.605, 4.574, 16.817], [4.663, 0.932, 16.733], [1.47, 1.249, 12.301], [0.857, 9.662, 18.984], [0.342, 2.025, 14.289]]}, "notes_on_the_results": {"known_limit": "Where our DFT code holds a lanthanide's 4f shell in the core, it uses pslibrary's PAW files with an added f projector. That projector was set by agreement with VASP, so a repeat in VASP isn't wholly independent. "}, "run_times": ["melt and quench of 2 cells with the learned potential PET-MAD, 64 runs (154 atoms): 2,499 to 5,071 s each on 4 vCPUs (AMD EPYC, Intel Xeon).", "r²SCAN relaxation in our DFT code, 127 runs (154 atoms): 107 to 627 s each on 16 vCPUs (AMD EPYC, Intel Xeon).", "HSE06 single point in our DFT code, 4 runs (154 atoms): 523 to 857 s each on 16 vCPUs (AMD EPYC, Intel Xeon)."]}